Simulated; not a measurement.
{"material": "amorphous Co₆₀Fe₂₀B₂₀", "nominal_atomic_percent": {"B": 20, "Co": 60, "Fe": 20}, "how_its_cells_were_made": "The learned potential PET-OMat-S 1.0 cooled 4 melts of about 100 atoms (starting temperature 2500 to 2900 K) at 69 to 79 K/ps, with its pressure corrected to DFT's, to 45% of their starting temperature, and then to 300 K in a few ps. VASP, in r²SCAN at one k-point, with collinear spin from a ferromagnetic start, then relaxed each glass's atoms and volume at 0 K. So fast a quench leaves more disorder than a real glass has, and the composition may really crystallise or unmix.", "cell": "Number 4 of 4. One cell's values scatter about the glass's.", "atoms_in_the_cell": {"B": 20, "Co": 60, "Fe": 20}, "structure": {"method": "A learned potential's quench, relaxed in r²SCAN by VASP.", "cubic_cell_side_angstrom": 9.998, "positions_angstrom": {"B": [[3.04, 3.43, 1.6], [8.38, 3.29, 0.04], [5.92, 4.11, 4.91], [4.9, 6.2, 3.14], [2.27, 2.05, 6.98], [7.25, 1.37, 5.28], [6.25, 9.72, 9.23], [5.85, 5.61, 9.99], [0.52, 1.42, 3.01], [9.09, 4.94, 6.25], [6.95, 7.21, 6.06], [7.97, 6.03, 2.26], [4.79, 7.07, 0.18], [2.16, 6.21, 8.46], [8.79, 8.03, 9.09], [4.88, 0.01, 5.11], [9.28, 9.7, 8.17], [1.31, 0.9, 0.38], [2.79, 8.43, 3.32], [0.62, 6.13, 3.73]], "Co": [[0.15, 7.94, 7.53], [4.08, 5.72, 8.87], [7.17, 2.81, 3.77], [2.97, 6.18, 6.45], [9.9, 9.94, 1.75], [6.17, 4.27, 8.42], [6.21, 6.9, 1.68], [4.83, 9.12, 0.93], [0.49, 3.05, 7.26], [2.69, 7.54, 9.86], [0.06, 3.3, 3.47], [0.94, 2.65, 1.32], [6.42, 3.58, 0.83], [4.72, 8.5, 8.57], [1.27, 9.72, 3.83], [6.78, 7.73, 9.6], [6.01, 1.15, 1.08], [8.93, 6.95, 5.73], [4.16, 4.31, 3.93], [8.09, 9.81, 9.88], [1.07, 0.48, 7.52], [2.73, 9.83, 9.21], [4.7, 4.54, 6.55], [8.74, 5.22, 4.0], [3.24, 8.65, 5.2], [3.67, 7.27, 1.94], [4.24, 2.49, 7.39], [5.26, 8.36, 6.3], [6.38, 4.86, 3.07], [3.26, 1.48, 1.03], [1.26, 7.43, 2.29], [8.73, 3.15, 5.45], [7.14, 5.2, 6.03], [2.11, 2.25, 9.03], [6.58, 2.86, 6.5], [7.63, 8.66, 7.46], [9.63, 1.64, 9.32], [5.12, 6.33, 5.16], [5.86, 6.54, 7.68], [2.17, 5.08, 0.44], [7.93, 5.49, 0.15], [8.56, 1.19, 6.92], [4.87, 2.72, 2.4], [4.45, 5.04, 1.48], [2.49, 4.21, 7.88], [8.8, 7.64, 1.14], [1.98, 4.7, 2.8], [8.39, 3.95, 1.96], [8.78, 0.73, 3.97], [0.82, 4.9, 5.23], [7.12, 7.02, 3.98], [0.54, 9.08, 9.68], [1.16, 7.54, 5.12], [3.72, 0.12, 7.1], [8.26, 6.25, 7.98], [0.59, 5.59, 7.41], [6.19, 0.72, 3.48], [0.19, 4.12, 9.52], [2.45, 2.33, 3.32], [2.38, 8.15, 7.49]], "Fe": [[2.63, 3.56, 5.5], [9.27, 8.08, 3.52], [0.64, 1.77, 5.29], [4.26, 3.42, 9.74], [4.89, 2.18, 4.93], [0.37, 6.62, 9.6], [2.3, 9.39, 1.51], [7.19, 9.16, 5.06], [3.89, 0.38, 3.13], [4.65, 1.01, 9.13], [8.29, 1.67, 1.64], [9.72, 9.39, 5.78], [5.11, 8.34, 3.58], [6.98, 1.96, 9.02], [2.84, 0.99, 5.25], [6.07, 0.56, 7.02], [0.0, 5.52, 1.78], [7.36, 9.17, 2.21], [8.41, 3.77, 7.94], [2.93, 6.4, 4.07]]}}, "density": {"method": "The volume that VASP's r²SCAN gave after the learned potential's quench.", "known_error": "Against 31 measured amorphous metals it was 3% high on average, and its root-mean-square error in a change was 9%.", "g_per_cm3": 8.09}}